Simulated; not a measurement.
{"formula": "SrLaFeTiO6", "space_group": "F-43m", "property": "orbital make-up of the electronic states", "method": {"name": "r²SCAN+U (U = 2.5 eV on Fe and 1.4 eV on Ti), with Löwdin's projections of the states", "program": "our DFT code", "known_error": "In our tests on eleven compounds of Cr to Ni, VASP's U, which acts on other orbitals than our DFT code's, gave the d states 1 to 9 points more of the valence edge, in one made the lowest empty state another band's, and moved the d states' centre up by up to 0.4 eV and the anion's p down by up to 0.6 in the five where those were compared, while another choice of orbitals often changes a share by 10 to 60% of itself."}, "notes": ["Our DFT code projects the states on free atoms' orbitals, made orthogonal by Löwdin's method, and our own script averages over energy, so counts and shares are approximate.", "A shell's centre is the mean energy of the middle 80% of its filled states, over all its element's atoms, and its marks are the means around their 10% and 90% points. Its count includes its share of the bonds, so a formally empty shell has one too.", "What a shell has below the lowest energy that is counted, as in the 2s bands of N, O and F, is left out, so its count can be short.", "Energies are from the valence-band top, and states are counted down to −12 eV. A shell may have gaps between its marks, so its centre is a mean and needn't be a level. Weight in a distant band can pull a mark far out, and the centre too.", "The U lowers the filled states of the shell that it acts on and raises the empty ones, so these figures depend on its size.", "The shares of the highest filled and the lowest empty state are means over any states that are degenerate with them. Those within 0.3 eV can differ, since a flatter band nearby can outweigh that state.", "The rest of the states lies in shells that aren't named, such as most elements' outer s, or in no orbital, as between the atoms. Most metals' empty p shells aren't projected on, so their neighbours' counts and shares take in part of that weight.", "The empty d shell of Sr is projected on for the shares, and not for the counts.", "The d shells of Sr and La are wide enough to take in part of the neighbours' states, so their weight in the filled states can be too high.", "The f shell of La is empty in the free atom, so its count is mixed in from other states, and its weight in the filled states depends much on the projection.", "r²SCAN puts the empty f levels of La too low, so their share of the lowest empty states can be too high.", "The remaining notes are on the crystal's structure and ground state.", "In our tests on oxides, the gap in r²SCAN with a U missed measured ones by 0.5 eV on average, and was about as often too wide as too narrow.", "r²SCAN+U can choose the wrong magnetic order, or give one to a crystal that really has none."], "values": {"filled_shells": {"La 5d": {"electrons_per_atom": 1.1, "centre_eV": -2.97, "lower_mark_eV": -4.6, "upper_mark_eV": -1.5}, "La 4f": {"electrons_per_atom": 0.2, "centre_eV": -1.99, "lower_mark_eV": -3.9, "upper_mark_eV": -0.8}, "Fe 3d": {"electrons_per_atom": 5.6, "centre_eV": -5.5, "lower_mark_eV": -6.6, "upper_mark_eV": -1.4}, "Ti 3d": {"electrons_per_atom": 1.9, "centre_eV": -3.51, "lower_mark_eV": -5.0, "upper_mark_eV": -1.5}, "O 2p": {"electrons_per_atom": 5.1, "centre_eV": -2.45, "lower_mark_eV": -4.6, "upper_mark_eV": -0.7}}, "shares_within_0.3_eV_of_the_valence_band_top_percent": {"O 2p": 73, "Fe 3d": 18, "Ti 3d": 4, "the rest": 4}, "shares_within_0.3_eV_of_the_conduction_band_bottom_percent": {"Fe 3d": 66, "Ti 3d": 21, "O 2p": 6, "La 4f": 3, "La 5d": 3, "Sr 4d": 1, "the rest": 1}, "shares_of_the_highest_filled_state_percent": {"O 2p": 81, "Fe 3d": 14, "Ti 3d": 2, "the rest": 3}, "shares_of_the_lowest_empty_state_percent": {"Fe 3d": 64, "Ti 3d": 24, "La 5d": 5, "O 2p": 4, "Sr 4d": 1, "La 4f": 1, "the rest": 2}}, "structure": {"cell": {"a": 7.842}, "sites": [["Sr", "4a", 0, 0, 0], ["La", "4b", 0.5, 0.5, 0.5], ["Fe", "4c", 0.25, 0.25, 0.25], ["Ti", "4d", 0.75, 0.75, 0.75], ["O", "24g", 0.5029, 0.25, 0.25]], "relaxed_in": "r²SCAN+U (U = 2.5 eV on Fe and 1.4 eV on Ti)", "starting_structure": "a calculated one from the Materials Project"}, "ground_state": {"method": "r²SCAN+U", "program": "our DFT code", "energy_above_hull_meV_per_atom": 43, "magnetic_order": "antiferromagnetic"}, "run_times": {"this_property": ["Our DFT code, r²SCAN+U single point with density of states, 2 runs (20 atoms, 6×6×6 k-mesh, 12×12×12 k-mesh for the density of states, spin-polarised): 2.1 to 2.8 min each on 16 vCPUs (AMD EPYC).", "Of these, the runs added for the analysis of the shells (methods run: r²SCAN+U) used 33 vCPU-minutes.", "Of these, the runs added for the analysis of the band edges (methods run: r²SCAN+U) used 45 vCPU-minutes.", "A calculation may also rest on runs that weren't added for it."]}}